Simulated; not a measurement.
{"formula": "AgCd2GaSe4", "space_group": "I-42m", "property": "refractive index and optical absorption", "method": {"name": "r²SCAN+rVV10 by independent particles, moved to HSE06's gap, without excitons, local fields, phonons or spin–orbit coupling", "program": "dft", "known_error": "In our tests on 54 crystals with direct gaps over 1.2 eV, it missed the refractive index measured below the gap by 3% on average, while Abbe numbers were about a quarter too high, and absorption near the edge was often only half the measured."}, "notes": ["The onsets share the error of HSE06's gap. In our tests on 80 compounds of Cu or Ag, HSE06 missed the measured gap by 0.35 eV on average, and was usually too narrow.", "The remaining notes are on the crystal's structure and ground state.", "r²SCAN+rVV10 puts Cu's and Ag's filled d levels too high, so such a compound's gap is typically 0.6 to 1.1 eV too narrow, and can close."], "caution": "Some of these results are doubtful; see the notes after them.", "structure": {"cell": {"a": 6.056, "c": 11.52}, "sites": [["Ag", "2a", 0, 0, 0], ["Cd", "4d", 0, 0.5, 0.25], ["Ga", "2b", 0, 0, 0.5], ["Se", "8i", 0.2333, 0.2333, 0.383]], "relaxed_in": "r²SCAN+rVV10", "starting_structure": "a calculated one from the Alexandria database"}, "values": {"refractive_index_at_long_wavelengths": 2.57, "electronic_permittivity": 6.62, "refractive_index_at_589_nm": 2.8, "refractive_index_at_589_nm_by_polarisation": {"across c": 2.83, "along c": 2.74}, "birefringence_at_long_wavelengths": 0.025, "birefringence_at_589_nm": 0.094, "abbe_number": null, "onset_of_direct_absorption_at_1_per_μm_eV": 1.56, "onset_above_band_gap_eV": 0.12, "onset_of_direct_absorption_at_10_per_μm_eV": 2.85, "direct_absorption_at_589_nm_per_μm": 5.3, "efficiency_of_an_ideal_solar_cell_0.5_μm_thick_by_direct_absorption_percent": 28.9}, "ground_state": {"method": "r²SCAN+rVV10", "program": "dft", "energy_above_hull_meV_per_atom": 2, "magnetic_order": "none"}, "notes_on_the_results": {"notes": ["Every transition is moved up by 0.57 eV, which makes the least direct gap 1.44 eV, as in HSE06. That is also its band gap.", "The transition across r²SCAN+rVV10's least direct gap, at Γ, is allowed: its Kane energy 2|p|²/m is 2.8 eV, as a mean over polarisations (0.00 across c and 8.4 along c).", "Some polarisation reaches 1 per μm at 1.47 eV, and at 1.64 eV all of them do, a spread of 0.17 eV. By axis, it is first reached at 1.64 eV across c and 1.47 eV along c.", "Up to 8 eV, the mean ε₂, smoothed, has peaks of 5.7 at 3.7 eV and 8.7 at 7.4 eV.", "Light of 589 nm lies above the direct gap, so the index there is the real part of a complex one, which we haven't tested and which can change fast with the wavelength. The mean index rises by 0.0087 from 656 to 486 nm, for an Abbe number of 206.9, which doesn't count, since the crystal absorbs at or near those wavelengths.", "Sunlight (AM1.5G) offers 31.1 mA/cm² above the band gap of 1.44 eV, of which a film 500 nm thick on a mirror, with no reflection at its front, absorbs 27.5. With only the radiative loss of a perfect absorber with that gap, a film's efficiency would be 28.9%.", "Spin–orbit coupling, which is left out, narrows the band gap by 0.06 eV, and may move the onsets by as much."]}, "run_times": {"this_property": ["HSE06 single point with band energies (8 atoms, 75 k-points, bands at 1 k-point): 47 s on 16 vCPUs (AMD EPYC).", "r²SCAN+rVV10 single point with independent-particle optics, 2 runs (8 atoms, 147 k-points): 34 s (1 k-point for the optics, 13 empty bands) and 4.4 min (39 empty bands) on 4 vCPUs (AMD EPYC).", "Together these used 33 vCPU-minutes."]}}